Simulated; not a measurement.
{"formula": "MgZnSn2As4", "space_group": "I-4", "property": "point defect", "of": {"defect": "As vacancy"}, "method": {"name": "HSE06 supercell at one k-point, with the atoms held where r²SCAN+rVV10 left them after a search in PBEsol, and corrected for its size", "program": "VASP 6.6.1, with our DFT code for the band gap and the permittivities, our DFT code for the step to the valence-band top, and pydefect 0.10.1 for the correction", "known_error": "Seven anion vacancies' levels were 0.5 eV from measured ones on average. Any check of this hybrid's levels against measurement, here or in the notes, used r²SCAN's step from the supercell's highest filled level to the valence-band top. None was repeated with the hybrid's own step, which is used here. That step is calculated in our DFT code, and is taken to be the same in VASP."}, "notes": ["Charges from +3 to −1 were calculated, in a supercell of 48 atoms whose images lie 11.1 Å apart. There, at one mean-value k-point, away from Γ, VASP relaxed twelve defect structures with PBEsol, and then, with r²SCAN+rVV10, the best at each charge that the defect held. A relaxation stops, often at its first step in the second functional, once it is predicted to gain under 4 meV more in the first or 8 meV in the second, and that gain is counted. One that runs out of steps may have up to 50 meV left. The size correction (after Kumagai and Oba) uses a static permittivity of 13.6 to 14.1 by axis."], "caution": "Some of these results are doubtful; see the notes after them.", "structure": {"cell": {"a": 5.942, "c": 11.848}, "sites": [["Mg", "2a", 0, 0, 0], ["Zn", "2c", 0, 0.5, 0.25], ["Sn", "2b", 0, 0, 0.5], ["Sn", "2d", 0, 0.5, 0.75], ["As", "8g", 0.2376, 0.2593, 0.1288]], "relaxed_in": "r²SCAN+rVV10", "starting_structure": "a calculated one from the Open Quantum Materials Database"}, "values": {"host_band_gap_eV": 0.97, "stable_charges": [1, 0, -1], "transition_levels": [{"charges": "+1/0", "above_valence_band_eV": 0.35, "below_conduction_band_eV": 0.62}, {"charges": "0/-1", "above_valence_band_eV": 0.58, "below_conduction_band_eV": 0.4}]}, "ground_state": {"method": "r²SCAN+rVV10", "program": "our DFT code", "energy_above_hull_meV_per_atom": 8, "magnetic_order": "none"}, "notes_on_the_results": {"notes": ["VASP then ran HSE06 on three of the defect's structures and on the perfect cell, with the atoms held. Those are the states that were stable in r²SCAN or might become so, and the hybrid hasn't tested any other charge. The valence-band top is the perfect cell's highest level, moved by HSE06's own step from its k-point to the true top, and the gap of 1.0 eV is HSE06's by our DFT code. These values leave out spin–orbit coupling, which narrows the ground state's gap by 0.08 eV. The step from the perfect cell's highest filled level to the valence-band top is 0.20 eV, by two HSE06 runs in our DFT code on r²SCAN+rVV10's structures: the perfect supercell at its one k-point, and the crystal's own cell on a k-mesh. Having only one k-point shifts that level, usually downwards through the exact exchange, and counting the step from it cancels that error.", "As the Fermi level rises through the gap, the defect's charge goes from +1 to 0, then −1. (+1/0) lies 0.35 eV above the valence-band top and 0.62 eV below the conduction-band bottom. (0/−1) lies 0.58 eV above the valence-band top and 0.40 eV below the conduction-band bottom.", "Counting from the valence-band top, the study from r²SCAN+rVV10's energies, in the same gap, has (+1/0) at 0.30 eV; (0/−1) at 0.56 eV.", "At a charge of +1, its nearest Zn (at first 2.47 Å away) moves about 0.5 Å outwards, its nearest Mg (at first 2.59 Å away) moves about 0.2 Å inwards, and its 2 nearest Sn (at first 2.61 Å away) move by 0.1 to 0.4 Å inwards. At a charge of 0, with one unpaired electron and 61% of the atoms' spin on two Sn and two As, its nearest Zn (at first 2.47 Å away) moves about 0.5 Å outwards, its nearest Mg (at first 2.59 Å away) moves about 0.45 Å inwards, and its 2 nearest Sn (at first 2.61 Å away) move about 0.3 Å inwards. At a charge of −1, its nearest Zn (at first 2.47 Å away) moves about 0.5 Å outwards, its nearest Mg (at first 2.59 Å away) moves about 0.55 Å inwards, and its 2 nearest Sn (at first 2.61 Å away) move about 0.35 Å inwards.", "The charge 0 is stable by only 0.11 eV, which is within this method's error, so it may not be stable at all.", "The remaining notes are on the crystal's structure and ground state.", "At its size, the gap in r²SCAN+rVV10 is typically 20 to 40% too narrow, by our tests, and can be under half the real one."]}, "run_times": {"this_property": ["Our DFT code, r²SCAN single point, 2 runs (8 atoms): 8 s (4×4×4 k-mesh) and 13 s (200 k-points) on 4 vCPUs.", "Our DFT code, r²SCAN single point with band energies, 3 runs (8 atoms): from 9 s (5×5×5 k-mesh, bands at 4 k-points) to 29 s (128 k-points, bands at 97 k-points) on 4 vCPUs (AMD EPYC), summing to 49 s.", "Our DFT code, HSE06 single point with band energies (8 atoms, 75 k-points, bands at 1 k-point): 51 s on 16 vCPUs (AMD EPYC).", "Our DFT code, r²SCAN DFPT Γ-point phonons, permittivity and Born charges with their ground state (8 atoms, 200 k-points, further k-points of its own for the field's response): 2.3 min on 16 vCPUs (AMD EPYC).", "pydefect, finite-size charge corrections, 13 runs: 2 to 4 s each on 4 vCPUs, summing to 37 s.", "Our DFT code, HSE06 single point of the perfect supercell for the step to the valence-band top (48 atoms, 1 k-point): 19 s on 16 vCPUs (Intel Xeon).", "Our DFT code, HSE06 single point with band edges for the step to the valence-band top (8 atoms, 125 k-points): 22 s on 16 vCPUs (Intel Xeon).", "Its runs, timed or not, include those on the perfect crystal, and the semilocal search for the defect's structures."]}}